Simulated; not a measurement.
{"formula": "LaEuCuS3", "space_group": "Pnma", "property": "relaxed structure and formation energy", "method": {"name": "r²SCAN", "program": "dft", "known_error": "On compounds other than oxides and halides in our tests, it missed measured formation enthalpies by 0.06 eV per atom and volumes by 1.6% on average. Its competing phases and elements may have used any of our builds. Put on one zero, their energies agreed within 0.13 meV per atom in nine of ten, but about one magnetic run in fifty ended in another state."}, "notes": ["A learned potential took the relaxation's first steps, and DFT finished it. No distortion of lower symmetry was looked for, except any that an order of spins or orbitals brings, so the crystal may be unstable against one.", "The hull is built from a list of measured and predicted phases of these elements, in the same method. Most of those were relaxed by a learned potential and then loosely by DFT, which in a few left the potential's cell as it was.", "In our tests the cohesive energies of 22 transition metals missed by 0.4 eV per atom on average, and a compound carries its elements' errors in proportion.", "A label such as S1 counts that element's sites, in the structure's order.", "r²SCAN can make the volume of a compound of divalent Eu 5% too small.", "r²SCAN can choose the wrong magnetic order, or give one to a crystal that really has none."], "caution": "Some of these results are doubtful; see the notes after them.", "values": {"formation_energy_eV_per_atom": -1.974, "energy_above_hull_meV_per_atom": 0, "cohesive_energy_eV_per_atom": 5.12, "band_gap_eV": 0.08, "gap_is_direct": false, "least_direct_gap_eV": 0.1, "density_g_per_cm3": 5.71, "volume_Å3_per_atom": 21.82, "magnetic_order": "ferromagnetic", "kind_of_order_is_decided_in_this_method": false, "net_moment_μB_per_formula_unit": 7.0, "dimensions_of_bonding": 3, "is_polar": false, "nearest_neighbours_Å": {"Cu–S": 2.31, "La–S": 2.9, "Eu–S": 2.98}, "neighbours": {"La": "7 S at 2.90 to 3.03 Å", "Eu": "7 S at 2.98 to 3.11 Å and 3 Cu (1 at 3.32 and 2 at 3.35 Å) [1 more S at 3.80 Å]", "Cu": "4 S (1 at 2.31, 2 at 2.33 and 1 at 2.34 Å) and 3 Eu (1 at 3.32 and 2 at 3.35 Å) [CuS₄ tetrahedron, angles 105 to 121°]", "S1": "1 Cu at 2.34 Å, 3 La (2 at 2.90 and 1 at 3.03 Å) and 2 Eu at 3.11 Å", "S2": "2 Cu at 2.33 Å (121° apart), 2 La at 2.97 and 2.98 Å and 2 Eu at 2.98 Å", "S3": "1 Cu at 2.31 Å, 2 La at 2.95 Å and 3 Eu (1 at 2.99 and 2 at 3.00 Å)"}, "shortest_distances_of_other_pairs_Å": {"La–Cu": 3.51}, "lowest_mixture_of_other_formulas": [{"formula": "La3Eu3S8", "space_group": "C2", "share_of_atoms": 0.467, "formation_energy_eV_per_atom": -2.464, "structure_is_by_analogy": true}, {"formula": "LaCuS2", "space_group": "Pnma", "share_of_atoms": 0.267, "formation_energy_eV_per_atom": -1.706, "structure_is_from": "our own calculations"}, {"formula": "Eu2CuS3", "space_group": "Pnma", "share_of_atoms": 0.2, "formation_energy_eV_per_atom": -1.831, "structure_is_by_analogy": true}, {"formula": "Cu", "share_of_atoms": 0.067}], "energy_above_that_mixture_meV_per_atom": -3}, "structure": {"cell": {"a": 11.171, "b": 4.062, "c": 11.542}, "sites": [["La", "4c", 0.0117, 0.25, 0.1829], ["Eu", "4c", 0.1804, 0.25, 0.5091], ["Cu", "4c", 0.2553, 0.25, 0.7873], ["S", "4c", 0.1205, 0.25, 0.9428], ["S", "4c", 0.2784, 0.25, 0.1939], ["S", "4c", 0.4469, 0.25, 0.8636]], "relaxed_in": "r²SCAN", "before_relaxation": {"source": "a calculated one from the Open Quantum Materials Database", "space_group": "Pnma", "cell": {"a": 11.126, "b": 4.058, "c": 11.423}, "sites": [["La", "4c", 0.0111, 0.25, 0.1837], ["Eu", "4c", 0.1813, 0.25, 0.5082], ["Cu", "4c", 0.2564, 0.25, 0.7894], ["S", "4c", 0.1192, 0.25, 0.9442], ["S", "4c", 0.2779, 0.25, 0.1926], ["S", "4c", 0.4496, 0.25, 0.865]]}}, "notes_on_the_results": {"notes": ["Through its 7 S, La shares edges with 4 La, 6 Eu and 4 Cu, and corners with 2 La, 4 Eu and 1 Cu. Through its 7 S, Eu shares faces with 2 Eu, edges with 6 La, 2 Eu and 3 Cu, and corners with 4 La and 3 Cu. Through its 4 S, Cu shares edges with 4 La and 3 Eu, and corners with 1 La, 3 Eu and 2 Cu (Cu–S–Cu 121°).", "The formation energy is relative to double hcp La, distorted bcc Eu (antiferromagnetic in r²SCAN), fcc Cu and orthorhombic S₈.", "Learned potentials relaxed some other structures of this formula and put them higher, and DFT didn't calculate them, so one may still be lower. The nearest is in space group Cmcm, and is estimated to lie about 40 meV per atom higher.", "The relaxed crystal is itself among the listed phases, one built by analogy with a form of SrLaCuS₃.", "The magnetic order is undecided, since the lowest states are too close to rank with confidence.", "The band gap is indirect, from a point near k = (0.04, 0.07, 0.29) to a point near k = (0, 0, 0.33). At their nearest, the two edges' k-points lie 0.12 Å⁻¹ apart. Both edges of the gap belong to the majority spin. The least direct gap within one spin lies at a point near k = (0, 0, 0.33). r²SCAN puts europium's filled 4f states too high, so the real gap may be much wider than r²SCAN's. Here k is in the reciprocal axes of the conventional cell."]}, "run_times": {"relaxation_and_ground_state": ["The learned potential PET-OMat, first guess at the structure, which DFT may not use (24 atoms): 15 s on 4 vCPUs (AMD EPYC).", "r²SCAN single point (24 atoms, 20 k-points, spin-polarised): 55 s on 4 vCPUs (Intel Xeon).", "r²SCAN single point, 19 runs (spin-polarised): from 11 s (24 atoms, 40 k-points, light settings) to 3.2 min (96 atoms, 12 k-points, light settings) on 16 vCPUs (Intel Xeon), summing to 16 min.", "r²SCAN relaxation (24 atoms, 84 k-points, spin-polarised, 6 steps): 77 s on 16 vCPUs (Intel Xeon).", "r²SCAN single point with band energies, 3 runs (24 atoms, 84 k-points, spin-polarised): from 48 s (bands at 31 k-points) to 98 s (bands at 66 k-points) on 16 vCPUs (Intel Xeon), summing to 3.3 min.", "Together these used 5.5 vCPU-hours."]}}